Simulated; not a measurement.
{"formula": "AgAlSnS4", "space_group": "Imma", "property": "relaxed structure and formation energy", "method": {"name": "r²SCAN", "program": "dft", "known_error": "On compounds other than oxides and halides in our tests, it missed measured formation enthalpies by 0.06 eV per atom and volumes by 1.6% on average. Its competing phases and elements may have used one too. Put on one zero, their energies agreed within 0.13 meV per atom in nine of ten, but about one magnetic run in fifty ended in another state."}, "notes": ["A learned potential took the relaxation's first steps, and DFT finished it. No distortion of lower symmetry was looked for, except any that an order of spins or orbitals brings, so the crystal may be unstable against one.", "The values with spin–orbit coupling rest on a further run, with no atom moved. All the others leave it out.", "The hull is built from a list of measured and predicted phases of these elements, in the same method. Most of those were relaxed by a learned potential and then loosely by DFT, which in a few left the potential's cell as it was.", "In our tests the cohesive energies of 22 transition metals missed by 0.4 eV per atom on average, and a compound carries its elements' errors in proportion.", "A label such as S1 counts that element's sites, in the structure's order.", "The formation energy is relative to fcc Ag, fcc Al, grey Sn and orthorhombic S₈.", "Our list of phases has no other structure of this formula, so none was compared.", "r²SCAN puts Cu's and Ag's filled d levels too high, so such a compound's gap is typically 0.6 to 1.1 eV too narrow, and can close."], "structure": {"cell": {"a": 7.29, "b": 7.561, "c": 10.482}, "sites": [["Ag", "4e", 0, 0.25, 0.6427], ["Al", "4c", 0.25, 0.25, 0.25], ["Sn", "4a", 0, 0, 0], ["S", "8h", 0, 0.0339, 0.243], ["S", "8i", 0.24, 0.25, 0.015]], "relaxed_in": "r²SCAN", "before_relaxation": {"source": "a calculated one from the Alexandria database", "space_group": "Imma", "cell": {"a": 7.346, "b": 7.614, "c": 10.561}, "sites": [["Ag", "4e", 0, 0.25, 0.6415], ["Al", "4c", 0.25, 0.25, 0.25], ["Sn", "4a", 0, 0, 0], ["S", "8h", 0, 0.0343, 0.2436], ["S", "8i", 0.2404, 0.25, 0.016]]}}, "values": {"formation_energy_eV_per_atom": -0.715, "energy_above_hull_meV_per_atom": 17, "cohesive_energy_eV_per_atom": 3.79, "band_gap_eV": 0.88, "gap_is_direct": false, "least_direct_gap_eV": 0.91, "density_g_per_cm3": 4.39, "volume_Å3_per_atom": 20.63, "magnetic_order": "none", "formation_energy_with_spin_orbit_eV_per_atom": -0.713, "band_gap_with_spin_orbit_eV": 0.88, "least_direct_gap_with_spin_orbit_eV": 0.9, "dimensions_of_bonding": 3, "is_polar": false, "nearest_neighbours_Å": {"Al–S": 2.45, "Ag–S": 2.46, "Sn–S": 2.56}, "neighbours": {"Ag": "4 S (2 at 2.46 and 2 at 2.51 Å) [AgS₄ tetrahedron, angles 98 to 122°]", "Al": "6 S (4 at 2.45 and 2 at 2.46 Å) [AlS₆ octahedron, angles 84 to 96°]", "Sn": "6 S (2 at 2.56 and 4 at 2.58 Å) [SnS₆ octahedron, angles 82 to 98°]", "S1": "2 Al at 2.45 Å, 1 Ag at 2.46 Å and 1 Sn at 2.56 Å", "S2": "1 Al at 2.46 Å, 1 Ag at 2.51 Å and 2 Sn at 2.58 Å"}, "shortest_distances_of_other_pairs_Å": {"Al–Al": 3.64, "Al–Sn": 3.71, "Sn–Sn": 3.78}, "lowest_mixture_of_other_formulas": [{"formula": "AgAlS2", "space_group": "I-42d", "share_of_atoms": 0.571, "formation_energy_eV_per_atom": -0.913, "structure_is_from": "the Materials Project"}, {"formula": "SnS2", "space_group": "P-3m1", "share_of_atoms": 0.429, "formation_energy_eV_per_atom": -0.492, "structure_is_from": "the Materials Project"}], "energy_above_that_mixture_meV_per_atom": 17}, "notes_on_the_results": {"notes": ["Through its 4 S, Ag shares corners with 6 Al and 6 Sn. Through its 6 S, Al shares edges with 2 Al and 4 Sn, and corners with 6 Ag. Through its 6 S, Sn shares edges with 4 Al and 2 Sn, and corners with 6 Ag.", "No moments survive from a start with parallel spins.", "The band gap is indirect, from a point near k = (0.22, 0.17, 0.35) to Γ. The least direct gap lies at Γ. Here k is in the reciprocal axes of the conventional cell."]}, "run_times": {"relaxation_and_ground_state": ["The learned potential PET-MAD, first guess at the structure, which DFT may not use (14 atoms): 10 s on 4 vCPUs (Intel Xeon).", "r²SCAN single point, 4 runs (14 atoms): from 13 s (5×5×5 k-mesh) to 26 s (192 k-points) on 4 vCPUs (AMD EPYC), summing to 72 s.", "r²SCAN relaxation (14 atoms, 4×4×4 k-mesh, 6 steps): 11 s on 16 vCPUs (AMD EPYC).", "r²SCAN single point with band energies, 2 runs (14 atoms, 72 k-points): 9 s (bands at 55 k-points) and 13 s (bands at 95 k-points) on 16 vCPUs (AMD EPYC).", "r²SCAN single point with band energies, 2 runs (14 atoms, 72 k-points, bands at 30 k-points): 14 to 25 s each on 4 vCPUs (AMD EPYC).", "r²SCAN+SOC single point with band energies (14 atoms, 48 k-points, bands at 12 k-points): 11 s on 16 vCPUs (AMD EPYC).", "Together these used 20 vCPU-minutes."]}}